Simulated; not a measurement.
{"formula": "Ba5Mg2", "space_group": "Ibam", "property": "surface energy and work function", "of": {"face": "(0 1 0)", "terminations": ["Ba, with Ba at 1.50 Å and Mg at 2.29 Å beneath it as cut", "Ba, with Mg at 0.79 Å beneath it as cut"]}, "method": {"name": "r²SCAN on a slab", "program": "dft", "known_error": "In our r²SCAN tests on four faces of Fe and Ni, work functions were 0.25 to 1.0 eV too low, and Fe's mean surface energy matched measurement; other magnets' are untested."}, "notes": ["The slab was started in the crystal's magnetic order, and no other was tried at the face.", "The surface stress is rough: in our test on one face of a metal, it went from 0.8 to 1.9 N/m with the mesh and the thickness.", "The cut breaks 10.2 Ba–Ba (4.12 to 4.23 Å) and 10.2 Ba–Mg (3.86 to 3.97 Å) bonds per nm², for the two new faces together.", "The slab's two sides differ, so its energy and stress are their means, and any pair of numbers is in the order of the terminations.", "The slab is bare and stoichiometric. A learned potential (PET-OMat) chose its cut and starting positions, from which r²SCAN relaxed it, with its middle held. A reconstruction may have been missed, and no other thickness was tried."], "caution": "Some of these results are doubtful; see the notes after them.", "values": {"mean_surface_energy_J_per_m2": 0.39, "work_function_eV": [2.46, 2.18], "mean_tensile_surface_stress_averaged_over_directions_N_per_m": 0.3, "outer_atoms_move_out_from_slab_middle_A": [{"Ba": -0.15}, {"Ba": 0.01}]}, "structure": {"cell": {"a": 9.531, "b": 18.475, "c": 8.205}, "sites": [["Ba", "4a", 0, 0, 0.25], ["Ba", "8g", 0, 0.2291, 0.25], ["Ba", "8j", 0.1504, 0.4188, 0], ["Mg", "8j", 0.2366, 0.6238, 0]], "relaxed_in": "r²SCAN", "starting_structure": "a calculated one from the Alexandria database", "slab": {"atoms": 28, "thickness_A": 18.5, "surface_cell": {"a": 8.2, "b": 9.53, "gamma": 90.0}}}, "ground_state": {"method": "r²SCAN", "program": "dft", "energy_above_hull_meV_per_atom": 34, "magnetic_order": "ferromagnetic", "kind_of_order_is_decided_in_this_method": false}, "notes_on_the_results": {"notes": ["The atoms of so soft a crystal can stay where the learned potential left them, with forces under the limit, so the outer atoms' moves are unsure.", "Another cut of this face gives 0.42 J/m².", "The remaining notes are on the crystal's structure and ground state.", "The magnetic order is undecided, since no other order was obtained on this structure. DFT often gives a metal weak moments that the real one lacks, so this one's may not be real.", "A distortion to a lower symmetry shifts atoms by up to 0.01 Å, which is averaged out in the structure that is given."]}, "run_times": {"this_property": ["The learned potential PET-OMat, first guess at the structure, which DFT may not use (14 atoms): 8 s on 4 vCPUs (AMD EPYC).", "The learned potential PET-OMat, screening and relaxations of candidate slabs, 3 runs (at most 96 atoms): from 48 s (1 face) to 3.3 min (13 faces) on 16 vCPUs, summing to 5.0 min.", "r²SCAN relaxation in a fixed cell, 5 runs (spin-polarised, cell with vacuum): from 4.7 min (28 atoms, 20 k-points, 4 steps) to 46 min (56 atoms, 8 k-points, 6 steps) on 16 vCPUs, summing to 90 min.", "r²SCAN single point, 9 runs (spin-polarised): from 3.7 min (14 atoms, 392 k-points) to 31 min (56 atoms, 18 k-points, cell with vacuum) on 16 vCPUs, summing to 89 min.", "Together these used 49 vCPU-hours.", "These runs were for 5 cuts of its faces together."]}}